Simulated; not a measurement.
{"defect": "a vacancy of O", "passivant": "2 F", "place": "5.4 Å into the amorphous HfO₂ from interface 1, amorphous In₂O₃ under amorphous HfO₂", "stack": "amorphous HfO₂ on amorphous In₂O₃", "series": ["the passivants of one O vacancy (at O219, a vacancy of O) in a stack of amorphous HfO₂ on amorphous In₂O₃, by the passivant", "2 F at the O vacancy of amorphous HfO₂ in a stack of amorphous HfO₂ on amorphous In₂O₃, by its depth at interface 1, amorphous In₂O₃ under amorphous HfO₂"], "model": "The clean cell has 250 atoms and is 11.0 × 11.0 Å in the plane. It repeats 14 Å of amorphous In₂O₃ and 12 Å of amorphous HfO₂, with no vacuum. The periodic stack has 14 Å of amorphous In₂O₃ and 12 Å of amorphous HfO₂, with two abrupt interfaces and no hydrogen. Both glasses were melted and quenched together, with walls to keep their cations from mixing, on the learned potential NEP89, and then annealed on the learned potential PET-MAD, while a restraint kept the layers from polarising along the normal. This one was chosen from 8 that r²SCAN relaxed, by their energies, gaps, built-in fields and odd coordinations. r²SCAN aged it by keeping whichever of 420 local disturbances lowered it without ordering the glass further, and relaxed its atoms and its period at a fixed area. It is one model of many possible local structures.", "method": "Plane-wave PAW DFT in our DFT code, with waves that fade out about a cutoff of 510 eV and end at 561, the one k-point (¼, ¼, ¼) and 0.01 eV of Gaussian smearing. The meta-GGA r²SCAN and the screened hybrid HSE06 each relaxed all the atoms, at a fixed lattice. The learned potential PET-MAD, which knows no charge, relaxed 68 starts of the bare defect and 54 with the passivant, and proposed their forms. Rough neutral single points, and then the relaxed states' orbitals, suggested which charges could be stable with the Fermi level between about -0.5 and 3.4 eV on HSE06's scale below. No charge past ±4 was tried, nor past ±2 in a cell that differs from the clean one only by an O atom or an added H. r²SCAN relaxed the likeliest forms, and any that were built by rule, with the charge +2, +1 or 0 when bare and +2, +1 or 0 with the passivant. In each charge that the bare defect or the passivated one held, it also relaxed any new form among the lowest two that another learned potential found from those forms and 32 or more distortions. For the bare and the passivated defect that search had two rounds, whose starts and forms are counted together, repeats included. The second had more and other distortions, and handed up to twice as many forms to r²SCAN. HSE06 relaxed the lowest of them, and further starts. Each charge's lowest state was then solved again with a free spin and a search for lower electronic states. A charge counts only if it stays at the defect, and its periodic images are removed by this study's own solution of Komsa and Pasquarello's model for layered dielectrics. The single points are only of the charges that HSE06 holds. So small a cell can't show a shallow level. A layer's band edges are calculated apart, in the same functional on a k-mesh, and lined up by the potential at its inner atoms. They are the bulk material's, and lack a thin layer's confinement, though a monolayer's are those of the lone sheet. A crystal's have r²SCAN's shift from spin–orbit coupling, which nothing else has, and a glass's lie in the tails of its bands. No energy has vibrations or temperature.", "known_errors": "Against 10 measured activation energies of H₂'s reaction with dangling bonds and of the H's loss, with zero-point terms, HSE06 was 0.35 eV off on average (16% of their size). That missed our marks, but beat predicting no change between like cases. The others' mean misses were: HISS 0.36 eV (17%), r²SCAN 0.39 eV (18%). At the Si and Ge of a channel, its barriers counted from H₂ in the gas were on average 0.33 eV too low (21%), and its energies to free an H atom 0.48 eV too high (18%). Some of the measured barriers count from H₂ dissolved in the oxide, which could move that first error by 0.1 eV (6%) either way. Those are all in Si, SiGe, SiC or SiO₂, and no other material's, passivant's or step's energy was checked. r²SCAN's anharmonic X–H stretches were on average 2.6% from 12 measured ones, some of them on free surfaces. That failed our check, as it did no better between like cases than predicting no change. Against 10 measured levels of dangling bonds at Si and SiC under SiO₂, HSE06 was 0.58 eV off on average (28% of the gap). That failed our check, as it did no better between like cases than predicting no change. On Si its +1/0 levels were on average 0.31 eV too low (28%), and its 0/−1 levels 0.13 eV too high (12%). On SiC those of a C adatom over a second-layer C, which may not be the measured centre, were 2.01 eV too high (62%). Against 46 measured levels of main-group defects in bulk crystals, placed in the middle of such stacks' channels, HSE06 gave a value for 43, and was 0.13 eV off on average (7% of the gap). That missed our marks, but beat predicting no change between like cases. Against 24 measured levels of transition metals placed likewise, HSE06 was 0.18 eV off on average (13% of the gap). That passed our check. Against 9 measured levels in insulators, which are less surely assigned, HSE06 gave a value for 7, and was 0.54 eV off on average (8% of the insulator's calculated gap), mostly too low. That missed our marks, but beat predicting no change between like cases. Against 36 measured valence offsets at insulators, HSE06 was 0.73 eV off on average (36% of their size), mostly too low. That missed our marks, but beat predicting no change between like cases. HSE06's isotropic hyperfine couplings were a median of 22% from 9 measured ones. That missed our marks, but beat predicting no change between like cases. A 4×4 k-mesh moved r²SCAN's formation energies of seven defects by up to 0.03 eV (about 1%) in a stack on Si that is 12 Å wide, and a Si vacancy's by 0.18 eV (about 5%) in one of 11 Å. The search for forms had one round unless the method says two, and it can miss a lower one, above all in a glass. After one round, a harder search put some charge over 0.1 eV lower in r²SCAN in 18 of 70 random defects, by 0.55 eV on average (19% of those formation energies) and up to 1.3. After two, a third round did so in 8 of 50 others, by 0.47 eV on average (23% of those formation energies) and up to 1.0. A state with fewer than two unpaired electrons had our DFT code's light search for lower electronic states, and its standard one lowered none of 180 such states. In 139 defects, VASP's r²SCAN levels on the same structures differed by 0.02 eV on average (0.8% of the first layer's HSE06 gap). In 73 cases drawn at random, a wider search from another seed found a passivated form over 0.1 eV lower in r²SCAN for 21, by up to 3.44 eV (74% of its binding energy). In 69 cases, VASP's r²SCAN binding energy on the same structures differed by 0.03 eV on average (0.5%).", "notes": ["The lone interstitial: In HSE06's charge −1 it brings the new bonds In13–O174, Hf133–F251, Hf136–F251 and Hf140–F251.", "Bare: In r²SCAN charge +2 lies 0.83 eV lower, by its relaxation alone, once the defect has moved to a site nearby, which isn't counted here.", "Bare: No vacancy was annealed. An ionic glass can close up around an ionised one, so charge +2 may reach lower forms, which would raise its levels. In two bulk cells of amorphous IGZO, anneals gained 0.5 to 0.9 eV, though much of that may have been the glass's own ageing.", "Bare: The defect may have further levels in its own layer's wider gap, since a charge whose orbital lies in the bands of amorphous In₂O₃ can't be kept on it here.", "Bare: At a level outside the gap of amorphous In₂O₃, one of the two charges would in time give its carrier to those bands. It stays at the defect here, since this thin cell's gap is wider or its own atoms hold it.", "With the passivant: Other charges were tried only in r²SCAN, which gave none that HSE06 took up. This cell can't show a shallow level.", "With the passivant: The defect may have further levels in its own layer's wider gap, since a charge whose orbital lies in the bands of amorphous In₂O₃ can't be kept on it here.", "Bare: In HSE06's charge +2 the atoms that have moved or rebonded reach nearly or right across the cell, so that form may need its own periodic images. "], "conventions": "Edges, levels and orbitals count from each functional's own valence edge of amorphous In₂O₃, where that layer comes nearest to the bare defect, though a lone interstitial inside that layer counts from the edge at its own place. A built-in field makes that edge vary with depth, which moves any energy that changes the charge. A binding energy is what it takes to remove the passivant, and a reaction energy is negative where passivation gives energy off. An energy at an edge or at mid-gap has the Fermi level there in amorphous In₂O₃, and each defect in its lowest held charge. Atoms keep their numbers in the clean stack, added ones follow those, and z runs across the layers. Each near atom is at its periodic image nearest the defect, so a bond may cross the cell's edge. An IAO charge is an atom's charge in our DFT code's intrinsic atomic orbitals.", "band_edges_eV": {"HSE06": {"amorphous In₂O₃": {"valence": 0.0, "conduction": 2.04}, "amorphous HfO₂": {"valence": -0.26, "conduction": 5.29}}, "HISS": {"amorphous In₂O₃": {"valence": 0.0, "conduction": 2.96}, "amorphous HfO₂": {"valence": -0.29, "conduction": 6.07}}, "TASK": {"amorphous In₂O₃": {"valence": 0.0, "conduction": 2.02}, "amorphous HfO₂": {"valence": -0.27, "conduction": 5.04}}, "r²SCAN": {"amorphous In₂O₃": {"valence": 0.0, "conduction": 1.12}, "amorphous HfO₂": {"valence": -0.26, "conduction": 4.19}}}, "binding_energy_eV": {"against 2 free F atoms": {"with both in charge 0": {"HSE06": 11.7, "HISS": 11.94, "r²SCAN": 12.47}, "at the valence edge": {"HSE06": 5.05, "HISS": 4.36, "r²SCAN": 7.22}, "at mid-gap": {"HSE06": 7.08, "HISS": 7.32, "r²SCAN": 8.34}, "at the conduction edge": {"HSE06": 9.12, "HISS": 10.28, "r²SCAN": 9.47}}, "against 2 separate atoms of interstitial F, as found at one place 5.1 Å into the amorphous HfO₂": {"at the valence edge, where HSE06 gives that the charge −1": {"HSE06": 4.0, "r²SCAN": 4.01}, "at mid-gap, where HSE06 gives that the charge −1": {"HSE06": 4.0, "r²SCAN": 4.01}, "at the conduction edge, where HSE06 gives that the charge −1": {"HSE06": 4.0, "r²SCAN": 4.01}}}, "reaction_energy_at_mid-gap_eV": {"exchanging atoms with F₂ molecules": {"HSE06": -5.53, "HISS": -6.03, "r²SCAN": -6.63}, "from 2 HF, giving off H₂": {"HSE06": 0.28, "HISS": 0.05, "r²SCAN": -1.0}}, "effect on the gap of amorphous In₂O₃": {"bare, it has the charge +2 across the gap, as a fixed charge or an ionised donor; with the passivant, it is neutral across the gap": ["HSE06", "HISS", "r²SCAN"]}, "lowest_held_charges_as_the_Fermi_level_rises_through_that_gap": {"bare": {"HSE06": ["+2"], "HISS": ["+2"], "TASK": ["+2"], "r²SCAN": ["+2"]}, "passivated": {"HSE06": ["0"], "HISS": ["0"], "r²SCAN": ["0"]}}, "charge_transition_levels_eV": {"bare": {"+2/+1, which are never the lowest together in HSE06": {"HSE06": 3.68, "HISS": 4.09, "TASK": 3.36, "r²SCAN": 2.97}, "+2/0": {"HSE06": 3.33, "HISS": 3.79, "TASK": 3.15, "r²SCAN": 2.63}, "+1/0, which are never the lowest together in HSE06": {"HSE06": 2.97, "HISS": 3.48, "TASK": 2.95, "r²SCAN": 2.28}}, "passivated": "No deep level was found."}, "agreement_of_the_functionals": {"spread_of_the_binding_energy_at_mid-gap": "1.26 eV, or 18% of HSE06's binding energy", "all_give_the_reaction_with_the_elements_one_sign": true, "all_give_one_effect_on_the_gap": true}, "bare_at_mid-gap_in_HSE06": [{"charge": "+2", "net_spin_moment_mu_B": 0, "atoms": [{"atom": "Hf164", "bonds_angstrom": {"O236": 2.013, "O178": 2.032, "O172": 2.046, "O95": 2.143, "O59": 2.214, "O119": 2.368}, "iao_charge": 1.57, "iao_charge_in_the_clean_stack": 1.55}, {"atom": "Hf155", "bonds_angstrom": {"O210": 1.982, "O208": 2.07, "O93": 2.106, "O124": 2.112, "O235": 2.2, "O249": 2.222}, "iao_charge": 1.56, "iao_charge_in_the_clean_stack": 1.55}, {"atom": "In10", "bonds_angstrom": {"O72": 2.061, "O241": 2.111, "O77": 2.12, "O82": 2.171, "O62": 2.226}, "iao_charge": 1.23, "iao_charge_in_the_clean_stack": 1.23}, {"atom": "O176", "bonds_angstrom": {"Hf154": 2.114, "In36": 2.15, "In40": 2.247}, "bond_angles_degrees": [92.7, 101.9, 164.6], "iao_charge": -0.81, "iao_charge_in_the_clean_stack": -0.84}, {"atom": "In36", "bonds_angstrom": {"O248": 2.069, "O82": 2.148, "O176": 2.15, "O94": 2.157, "O114": 2.17}, "iao_charge": 1.23, "iao_charge_in_the_clean_stack": 1.21}, {"atom": "O209", "bonds_angstrom": {"In28": 2.072, "In27": 2.19, "In19": 2.211, "In42": 2.285}, "bond_angles_degrees": [89.1, 91.0, 95.5, 106.8, 117.2, 145.7], "iao_charge": -0.81, "iao_charge_in_the_clean_stack": -0.81}, {"atom": "In40", "bonds_angstrom": {"O199": 2.151, "O94": 2.179, "O63": 2.188, "O192": 2.243, "O176": 2.247, "O179": 2.278}, "iao_charge": 1.2, "iao_charge_in_the_clean_stack": 1.21}, {"atom": "O221", "bonds_angstrom": {"Hf135": 2.033, "Hf154": 2.11, "Hf159": 2.119}, "bond_angles_degrees": [106.5, 106.8, 137.5], "iao_charge": -0.76, "iao_charge_in_the_clean_stack": -0.77}], "distances_across_the_defect_angstrom": {"Hf164–Hf155": 4.59}, "new_bonds_angstrom": {"In6–O100": 2.42, "In40–O176": 2.25, "In42–O209": 2.29, "O119–Hf164": 2.37, "Hf138–O227": 2.57, "Hf152–O175": 2.31, "Hf162–O171": 2.83, "Hf164–O178": 2.03, "Hf168–O244": 2.5}, "broken_bonds_angstrom": {"In10–O176": 3.25, "In36–O209": 2.81, "In40–O221": 2.54, "In42–O81": 2.86, "Hf131–O171": 3.29, "Hf133–O210": 3.07, "Hf135–O178": 3.36}, "largest_move_of_a_host_atom_angstrom": {"within 5 Å": 1.25, "beyond": 0.77}, "included_correction_for_periodic_images_eV": 0.12}], "passivated_in_HSE06": [{"charge": "0", "net_spin_moment_mu_B": 0, "atoms": [{"atom": "F251", "bonds_angstrom": {"Hf155": 2.09, "Hf164": 2.186}, "bond_angles_degrees": [139.3], "iao_charge": -0.49}, {"atom": "F252", "bonds_angstrom": {"Hf164": 2.057, "Hf168": 2.551, "Hf159": 2.641}, "bond_angles_degrees": [96.9, 103.6, 146.8], "iao_charge": -0.52}, {"atom": "Hf164", "bonds_angstrom": {"O236": 2.022, "F252": 2.057, "O172": 2.089, "O95": 2.11, "O59": 2.125, "F251": 2.186, "O119": 2.381}, "iao_charge": 1.64, "iao_charge_in_the_clean_stack": 1.55}, {"atom": "Hf155", "bonds_angstrom": {"F251": 2.09, "O208": 2.121, "O210": 2.127, "O124": 2.13, "O93": 2.131, "O235": 2.17, "O249": 2.239}, "iao_charge": 1.62, "iao_charge_in_the_clean_stack": 1.55}], "distances_across_the_defect_angstrom": {"Hf164–Hf155": 4.01}, "new_bonds_angstrom": {"In6–O100": 2.35, "O119–Hf164": 2.38, "Hf152–O175": 2.18, "Hf155–F251": 2.09, "Hf159–F252": 2.64, "Hf164–F251": 2.19, "Hf164–F252": 2.06, "Hf168–F252": 2.55}, "largest_move_of_a_host_atom_angstrom": {"within 5 Å": 0.82, "beyond": 0.31}, "included_correction_for_periodic_images_eV": -0.01, "near_atoms_angstrom": {"Hf164": [0.39, 0.9, 0.15], "F251": [-0.68, -0.73, -0.85], "O172": [1.56, -0.68, 0.87], "O236": [-1.16, 0.83, 1.45], "O95": [-0.82, 1.81, -1.32], "O59": [2.01, 0.6, -1.19], "F252": [1.37, 1.66, 1.79], "O214": [-0.66, -2.6, 1.46], "Hf155": [-2.64, -1.37, -1.17], "O119": [1.06, 3.1, -0.42], "O124": [-3.42, 0.2, 0.04], "O227": [0.63, -0.78, 3.38], "O210": [-1.67, -3.24, -0.88], "Hf168": [2.5, -0.39, 2.82], "O93": [-3.16, 0.26, -2.43], "O76": [3.84, 0.42, 1.51], "O235": [-2.01, -2.1, -3.12], "O249": [-3.56, -2.3, 0.65], "O178": [0.36, 3.93, 2.32], "O230": [3.48, 3.0, 0.46], "Hf157": [1.82, 4.42, 1.04], "O175": [2.68, 1.47, 3.82], "Hf159": [1.2, 3.08, 4.01], "O208": [-4.21, -2.68, -1.75], "Hf158": [4.24, 2.31, 2.4], "O181": [2.85, 3.88, 2.85]}}], "higher_forms_with_the_passivant": {"charge 0": {"r²SCAN": [{"eV_higher": 0.91, "net_spin_moment_mu_B": 0, "new_bonds_angstrom": {"Hf149–F252": 2.36, "Hf155–F251": 2.09, "Hf155–F252": 2.27, "Hf164–F251": 2.01, "Hf164–F252": 2.17}, "broken_bonds_angstrom": {"In33–O184": 2.79}}]}}, "charges_tried_and_not_held_with_the_passivant": {"r²SCAN": {"+2": "a hole lay in the stack's own filled states, wholly or in part", "+1": "the charge or a change of bonds went elsewhere in the stack"}}, "run_times": ["r²SCAN relaxation in our DFT code, 34 runs (249 to 251 atoms): 114 to 1,240 s each on 16 vCPUs (AMD EPYC, Intel Xeon).", "search of the defect's forms with the learned potential PET-MAD, 6 runs (249 to 251 atoms): 298 to 497 s each on 16 vCPUs (AMD EPYC, Intel Xeon).", "r²SCAN single point with a search for lower states in our DFT code, 6 runs (249 to 251 atoms): 163 to 946 s each on 32 vCPUs (AMD EPYC, Intel Xeon).", "r²SCAN rough single points on the proposed forms in our DFT code, 16 runs (249 to 251 atoms): 92 to 521 s each on 16 vCPUs (AMD EPYC, Intel Xeon, Intel Xeon 6975P-C).", "relaxations with a learned potential, and not DFT, 10 runs (249 to 251 atoms): 7 to 16 s each on one shared H100.", "HSE06 relaxation in our DFT code, 2 runs (250 to 251 atoms): 26 to 29 s each on one H200.", "HSE06 single point with a search for lower states in our DFT code, 2 runs (250 to 251 atoms): 54 to 55 s each on one H200.", "HSE06 relaxation in our DFT code, 4 runs (249 atoms): 364 to 2,103 s each on 32 vCPUs (AMD EPYC, AMD EPYC 9755).", "HSE06 single point with a search for lower states in our DFT code, 3 runs (249 atoms): 1,715 to 5,064 s each on 32 vCPUs (AMD EPYC 9755, Intel Xeon).", "HISS single point with a search for lower states in our DFT code, 3 runs (249 atoms): 2,078 to 3,128 s each on 32 vCPUs (AMD EPYC 9755, Intel Xeon).", "HISS single point with a search for lower states in our DFT code (250 atoms): 83 s on one H200.", "TASK single point with a search for lower states in our DFT code, 4 runs (249 to 250 atoms): 154 to 648 s each on 32 vCPUs (AMD EPYC, Intel Xeon).", "HSE06 relaxation in our DFT code (251 atoms): 26 s on one H100.", "HSE06 single point with a search for lower states in our DFT code (251 atoms): 60 s on one H100.", "HISS single point with a search for lower states in our DFT code (251 atoms): 105 s on one H100.", "r²SCAN relaxation in our DFT code (250 atoms): 17 s on one H100."]}